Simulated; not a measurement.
{"formula": "InGaN2", "space_group": "Pmc2_1", "property": "point defect", "of": {"defect": "interstitial N"}, "method": {"name": "r²SCAN supercell at one k-point, searched from several starting structures in PBEsol, relaxed in VASP, given its energies by single points in our DFT code, corrected for its size, and set against HSE06's band edges", "program": "VASP 6.6.1 for the supercells' structures, with our DFT code for their energies, our DFT code for the band edges and the permittivity, and pydefect 0.10.1 for the correction", "known_error": "This sort of defect wasn't checked systematically, but donors' levels deeper than 0.1 eV were 0.4 eV from measured ones on average, and anion vacancies' 0.6 eV; formation energies were 0.5 eV off for Schottky and Frenkel pairs, nearly all in halides, and a like calculation of neutral oxygen vacancies was 0.8 eV off. All those tests but the oxygen vacancies' had VASP's energies for the supercells, and not our DFT code's. The cells weren't relaxed again in our DFT code, which would usually change the energies only slightly. A capture's relaxation and emission peak are more sensitive to that."}, "notes": ["Charges from +3 to −3 were calculated, in a supercell of 64 atoms whose images lie 10.4 Å apart. There, at one mean-value k-point, away from Γ, VASP relaxed 24 defect structures with PBEsol, and then, with r²SCAN, the best at each charge that the defect held. A relaxation stops, often at its first step in the second functional, once it is predicted to gain under 4 meV more in the first or 8 meV in the second, and that gain is counted. One that runs out of steps may have up to 50 meV left. The size correction (after Kumagai and Oba) uses a static permittivity of 11.2 to 12.4 by axis."], "caution": "Some of these results are doubtful; see the notes after them.", "values": {"host_band_gap_eV": 1.59, "stable_charges": [3, 2, 1, 0], "transition_levels": [{"charges": "+3/+2", "above_valence_band_eV": 0.06, "below_conduction_band_eV": 1.53}, {"charges": "+2/+1", "above_valence_band_eV": 0.55, "below_conduction_band_eV": 1.03}, {"charges": "+1/0", "above_valence_band_eV": 1.45, "below_conduction_band_eV": 0.14}], "formation_energy_with_fermi_level_at_valence_band_top_eV": {"+3": 1.34, "+2": 1.4, "+1": 1.95, "0": 3.4, "-1": 5.53}, "formation_energy_with_fermi_level_in_mid_gap_eV": 2.75, "growth_for_these_energies": {"chemical_potentials_from_elements_at_0_K_eV": {"N": -0.2}, "in_equilibrium_with": ["the phases into which the crystal would decompose, in its place", "elemental In", "solid GaN from the Materials Project"]}, "unpaired_electrons": {"+3": 0, "+2": 1, "+1": 2, "0": 1}, "capture_of_a_carrier": {"charge_before": 2, "captures": "electron", "zero_phonon_line_eV": 1.03, "relaxation_energy_eV": 0.86, "mean_phonon_energy_meV": null, "huang_rhys_factor": null, "classical_barrier_to_nonradiative_capture_eV": null, "emission_peak_if_radiative_eV": null, "emission_width_at_300_K_eV": null}}, "structure": {"cell": {"a": 3.344, "b": 5.855, "c": 5.452}, "sites": [["In", "2a", 0, 0.1736, 0], ["Ga", "2b", 0.5, 0.3394, 0.499], ["N", "2a", 0, 0.1838, 0.6014], ["N", "2b", 0.5, 0.3573, 0.1423]], "relaxed_in": "r²SCAN", "starting_structure": "an ordered model of a disordered alloy, made by putting other elements into a structure from the Materials Project or the Crystallography Open Database and relaxing it with the learned potential PET-OMat"}, "ground_state": {"method": "r²SCAN", "program": "our DFT code", "energy_above_hull_meV_per_atom": 33, "magnetic_order": "none"}, "notes_on_the_results": {"notes": ["Aligned by the mean electrostatic potential, HSE06's valence-band top lies 0.52 eV below r²SCAN's, and its conduction-band bottom 0.21 eV above r²SCAN's, whose gap is 0.86 eV with the supercell's settings. Unless it is said below, a deep level stays put while those edges move, so its depth changes by that edge's shift.", "The formation energies and levels are from single points in our DFT code with r²SCAN, at the same k-point, on the structures that VASP relaxed: the perfect cell's and the defect's at charges of +3, +2, +1, 0, −1, −2 and −3. The elements' energies are our DFT code's too, as the chemical potentials are. The structures, the spins, the orbitals that decide which states count and the relaxation that follows a capture are VASP's. So are r²SCAN's own gap and band edges above.", "At a charge of 0, with one unpaired electron and 85% of the atoms' spin on two N, it has 1 N at 1.42 Å, and one N atom has moved 0.8 Å away from it. At a charge of +1, with two unpaired electrons and 78% of the atoms' spin on two N, it has 1 N at 1.31 Å, and one N atom has moved 0.7 Å away from it. At a charge of +2, with one unpaired electron and 75% of the atoms' spin on two N, it has 1 N at 1.20 Å. At a charge of +3, it has 1 N at 1.13 Å.", "At a charge of −1 it or the atoms near it can rearrange, but the best such structure that was found misses being stable by 0.54 eV where it comes nearest: it has 1 N at 1.58 Å and 1 Ga at 1.86 Å, and one N atom has moved 0.9 Å away from it.", "By these energies the crystal can't form from N₂ at 1000 K and 1 bar (−1.03 eV for N), so, of the growths that its competing phases allow, the one that needs the least of that gas is taken, whether or not it is the best. These energies put the crystal 33 meV per atom above its competing phases of other formulas, so it is taken as level with them, which narrows the chemical potentials' range or fixes them. From its element at 0 K, whatever else that would form, it costs 0.20 eV less.", "At a charge of +2 the defect can capture an electron from the conduction-band bottom, which frees 1.03 eV. The atoms then move, and give 0.86 eV to phonons, so the emission peaks at 0.17 eV. Of that relaxation, 0.11 eV is the correction for the cell's size, mostly for the ions' polarisation beyond it. The motion and its forces are only those within the cell. By the forces that set off that motion, the phonons' mean energy is 118 meV, and so the Huang–Rhys factor is 7.3. That makes the band 0.75 eV wide at half its height in the cold, and 0.76 eV at 300 K. The two states' parabolas cross 0.01 eV up, which is the classical barrier to capture without light. Any error in HSE06's gap passes into these energies. The atoms' path between the two charges isn't known, so the phonons' energy, the Huang–Rhys factor and the barrier can't be trusted. By these energies so much of what the capture frees goes to phonons that it would hardly give light, so its peak and width are only for information. In our tests in GaN, this method's emission peaks were 0.15 to 0.9 eV too low.", "That near the valence-band top, and at so high a charge, (+3/+2) may not lie in the gap at all, given the error of the correction for the cell's size.", "With the Fermi level at the valence-band top, the formation energy is 9.62 eV at a charge of −2 and 12.44 eV at −3. By these runs those charges are never stable, and in a larger cell the defect may not keep them.", "The size correction reaches 1.7 eV, so the energy at a charge of +3 is less sure. The level (+3/+2) lies inside r²SCAN's own valence band, and would leave the gap if it moved with that edge to HSE06's. Each charge's spin was chosen in PBEsol, at a k-point that splits degenerate levels, so a higher one may be the true one. Only its likeliest places were calculated, so a lower one may have been missed. Only the nearest neighbours are listed, so longer bonds may be left out.", "The remaining notes are on the crystal's structure and ground state.", "At its size, the gap in r²SCAN is typically 20 to 40% too narrow, by our tests, and can be under half the real one."]}, "run_times": {"this_property": ["Our DFT code, r²SCAN single point, 9 runs: from 5 s (8 atoms, 90 k-points) to 98 s (65 atoms, 1 k-point, spin-polarised) on 4 vCPUs, summing to 8.2 min.", "Our DFT code, HSE06 single point (8 atoms, 160 k-points): 19 s on 16 vCPUs (AMD EPYC).", "Our DFT code, r²SCAN single point with band energies (8 atoms, 250 k-points, bands at 4 k-points): 8 s on 4 vCPUs (AMD EPYC).", "Our DFT code, r²SCAN DFPT Γ-point phonons, permittivity and Born charges with their ground state (8 atoms, 224 k-points, further k-points of its own for the field's response): 33 s on 16 vCPUs (AMD EPYC).", "pydefect, finite-size charge corrections, 30 runs: 2 to 5 s each on 4 vCPUs (AMD EPYC), summing to 85 s.", "Its runs, timed or not, include those on the perfect crystal, and any on an element, but not those behind its hull of competing phases."]}}